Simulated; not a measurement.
{"formula": "Ba5In2Al3Sn", "space_group": "P-6m2", "property": "relaxed structure and formation energy", "method": {"name": "r²SCAN", "program": "dft", "known_error": "On alloys and other crystals with few anions or none in our tests, it missed measured formation enthalpies by 0.05 eV per atom and volumes by 1.5% on average. Its competing phases and elements may have used one too. Put on one zero, their energies agreed within 0.13 meV per atom in nine of ten, but about one magnetic run in fifty ended in another state."}, "notes": ["A learned potential took the relaxation's first steps, and DFT finished it. No distortion of lower symmetry was looked for, except any that an order of spins or orbitals brings, so the crystal may be unstable against one.", "The values with spin–orbit coupling rest on a further run, with no atom moved. All the others leave it out.", "The hull is built from a list of measured and predicted phases of these elements, in the same method. Most of those were relaxed by a learned potential and then loosely by DFT, which in a few left the potential's cell as it was.", "The states at the Fermi level are averaged over about 0.1 eV.", "A label such as Ba1 counts that element's sites, in the structure's order.", "Our list of phases has no other structure of this formula, so none was compared.", "r²SCAN puts grey tin, the reference for Sn, about 0.1 eV per atom too far below white tin, the metal (against the real difference in Mehl et al., arXiv:2010.07168). So a metal's formation energy can be about 0.1 eV too high for each Sn atom, as our fit to measured intermetallics also finds, with a wide scatter. That changes its energy above the hull only where elemental Sn is a competing phase."], "values": {"formation_energy_eV_per_atom": -0.534, "energy_above_hull_meV_per_atom": 0, "cohesive_energy_eV_per_atom": 3.17, "band_gap_eV": 0.0, "states_at_fermi_level_per_eV_per_atom": 0.36, "unenhanced_sommerfeld_coefficient_mJ_per_K2_per_mol_of_atoms": 0.85, "density_g_per_cm3": 4.97, "volume_Å3_per_atom": 33.88, "magnetic_order": "none", "formation_energy_with_spin_orbit_eV_per_atom": -0.537, "band_gap_with_spin_orbit_eV": 0.0, "states_at_fermi_level_with_spin_orbit_per_eV_per_atom": 0.37, "dimensions_of_bonding": 3, "is_polar": false, "nearest_neighbours_Å": {"Al–Al": 2.76, "In–Al": 2.84, "Ba–In": 3.56, "Ba–Sn": 3.56, "Ba–Al": 3.65}, "neighbours": {"Ba1": "3 Sn at 3.56 Å, 2 In at 3.62 Å and 6 Ba at 4.21 Å", "Ba2": "3 In at 3.56 Å, 6 Al at 3.65 Å, 1 Sn at 3.72 Å and 4 Ba (3 at 3.85 and 1 at 3.90 Å)", "Ba3": "3 Al at 3.77 Å, 3 In at 3.81 Å, 7 Ba (3 at 3.85, 3 at 4.21 and 1 at 4.51 Å) and 3 Sn at 4.21 Å", "In": "3 Al at 2.84 Å and 7 Ba (3 at 3.56, 1 at 3.62 and 3 at 3.81 Å)", "Al": "2 Al at 2.76 Å, 2 In at 2.84 Å and 6 Ba (4 at 3.65 and 2 at 3.77 Å) [2 more Al at 3.40 Å]", "Sn": "11 Ba (3 at 3.56, 2 at 3.72 and 6 at 4.21 Å)"}, "lowest_mixture_of_other_formulas": [{"formula": "Ba5Al5Sn", "space_group": "P-6m2", "share_of_atoms": 0.6, "formation_energy_eV_per_atom": -0.437, "structure_is_from": "the Materials Project"}, {"formula": "BaIn2", "space_group": "Imma", "share_of_atoms": 0.218, "formation_energy_eV_per_atom": -0.655, "structure_is_from": "the Materials Project"}, {"formula": "Ba2Sn", "space_group": "Pnma", "share_of_atoms": 0.109, "formation_energy_eV_per_atom": -0.769, "structure_is_from": "the Materials Project"}, {"formula": "BaIn", "space_group": "Cmcm", "share_of_atoms": 0.073, "formation_energy_eV_per_atom": -0.579, "structure_is_from": "the Materials Project"}], "energy_above_that_mixture_meV_per_atom": -3}, "structure": {"cell": {"a": 6.16, "c": 11.341}, "sites": [["Ba", "1a", 0, 0, 0], ["Ba", "2h", "1/3", "2/3", 0.3281], ["Ba", "2i", "2/3", "1/3", 0.199], ["In", "2g", 0, 0, 0.3188], ["Al", "3k", 0.8158, 0.1842, 0.5], ["Sn", "1c", "1/3", "2/3", 0]], "relaxed_in": "r²SCAN", "before_relaxation": {"source": "a calculated one, made by putting other elements into a structure from the Materials Project or the Crystallography Open Database and relaxing it with the learned potential PET-OMat", "space_group": "P-6m2", "cell": {"a": 6.252, "c": 11.216}, "sites": [["Ba", "1a", 0, 0, 0], ["Ba", "2h", "1/3", "2/3", 0.3305], ["Ba", "2i", "2/3", "1/3", 0.2017], ["In", "2g", 0, 0, 0.3198], ["Al", "3k", 0.8133, 0.1867, 0.5], ["Sn", "1c", "1/3", "2/3", 0]]}}, "notes_on_the_results": {"notes": ["The formation energy is relative to bcc Ba, tetragonal In, fcc Al and grey Sn.", "The relaxed crystal is itself among the listed phases, one from OQMD.", "No moments survive from a start with parallel spins."]}, "run_times": {"relaxation_and_ground_state": ["The learned potential PET-MAD, first guess at the structure, which DFT may not use (11 atoms): 12 s on 4 vCPUs (AMD EPYC).", "r²SCAN single point, 4 runs (11 atoms): from 14 s (108 k-points, light settings) to 37 s (32 k-points, spin-polarised) on 4 vCPUs (AMD EPYC), summing to 1.8 min.", "r²SCAN relaxation (11 atoms, 144 k-points, 4 steps): 11 s on 16 vCPUs (AMD EPYC).", "r²SCAN single point with band energies (11 atoms, 196 k-points, bands at 84 k-points): 18 s on 16 vCPUs (AMD EPYC).", "r²SCAN single point with density of states (11 atoms, 75 k-points, 600-point k-mesh for the density of states): 27 s on 4 vCPUs (AMD EPYC).", "r²SCAN+SOC single point with density of states (11 atoms, 75 k-points, 600-point k-mesh for the density of states): 39 s on 16 vCPUs (AMD EPYC).", "Together these used 28 vCPU-minutes."]}}